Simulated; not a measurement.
{"formula": "Ca2Fe3O8", "space_group": "P-1", "property": "band gap", "method": {"name": "HSE06, without phonons or spin–orbit coupling", "program": "dft", "known_error": "In our tests on 44 magnetic insulators of 3d metals, HSE06 missed the measured gap, mostly an edge of absorption, by 0.7 eV on average, and was usually too wide."}, "notes": ["Whether the gap is direct is judged in the zone of the magnetic cell, which is twice as large as the crystal's primitive cell and folds its bands.", "The remaining notes are on the crystal's structure and ground state.", "r²SCAN+U can choose the wrong magnetic order, or give one to a crystal that really has none."], "values": {"band_gap_eV": 2.11, "gap_type": "indirect", "least_direct_gap_eV": 2.34, "sizes_of_the_largest_moments_within_atomic_spheres_μB": {"Fe": 3.31}}, "structure": {"cell": {"a": 4.946, "b": 6.237, "c": 6.28, "alpha": 118.71, "beta": 107.32, "gamma": 93.69}, "sites": [["Ca", "2i", 0.1603, 0.7292, 0.4462], ["Fe", "1a", 0, 0, 0], ["Fe", "2i", 0.4898, 0.288, 0.0242], ["O", "2i", 0.0971, 0.1014, 0.7905], ["O", "2i", 0.1312, 0.6707, 0.7983], ["O", "2i", 0.3872, 0.1674, 0.2171], ["O", "2i", 0.4591, 0.6433, 0.211]], "relaxed_in": "r²SCAN+U (U = 2.5 eV on Fe)", "starting_structure": "a calculated one from the Materials Project"}, "ground_state": {"method": "r²SCAN+U", "program": "dft", "energy_above_hull_meV_per_atom": 40, "band_gap_eV": 1.0, "magnetic_order": "antiferromagnetic"}, "run_times": {"this_property": ["HSE06 single point with band energies (26 atoms, 30 k-points, bands at 8 k-points, spin-polarised): 94 s on 16 vCPUs (AMD EPYC)."]}}